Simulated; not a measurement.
{"formula": "Na3H5Se4O16", "space_group": "P-1", "property": "Seebeck coefficient against doping and temperature", "of": {"carriers": "electrons"}, "method": {"name": "Boltzmann equation at a constant relaxation time, on HSE06's bands with spin–orbit coupling, as our own script fitted them to its levels and r²SCAN's", "program": "The DFT code and BoltzTraP2 26.3.1", "known_error": "In our only tests with gaps over 1 eV in r²SCAN, on three oxides and TiCoSb, whose gaps reach 2.2 eV, it fell short of all 14 measured coefficients, typically by a third. Our checks add no k-points between the lines that a note describes, so a value can occasionally be off by several times what they show, above all where many bands cross near an edge, as in a supercell."}, "notes": ["Each mass is that of one parabolic band with as many electrons and the same conductivity or Seebeck coefficient.", "The values without an axis are for grains of all orientations side by side. In so low a symmetry the axes are the conductivity's principal ones, which are found anew at each doping and temperature.", "While one sign of carrier conducts, the coefficient depends on how the relaxation time changes with energy, and not on its length. The second set of values has scattering in proportion to the density of states, which in doped crystals missed measurements by more, nearly always falling short, and sometimes had the wrong sign.", "The highest power factor is sought among the dopings of 10¹⁷ to 10²¹ per cm³ that give the coefficient the carriers' own sign, and leave the Fermi level within 0.5 eV of the gap.", "Doping only moves the Fermi level in the static crystal's bands, which is crude at 10²¹ per cm³. Phonon drag and polarons are left out, and whether the crystal can be so doped or so heated isn't calculated.", "The remaining notes are on the crystal's structure and ground state.", "The gap in r²SCAN is typically 20 to 30% too narrow, by our tests."], "caution": "Some of these results are doubtful; see the notes after them.", "values": {"net_doping_per_cm3": [1e+18, 1e+19, 1e+20, 1e+21], "seebeck_coefficient_microvolt_per_K": {"300 K": [-428, -235, -82, null], "600 K": [-519, -322, -143, null], "900 K": [-572, -375, -188, null]}, "seebeck_coefficient_with_scattering_by_density_of_states_microvolt_per_K": {"300 K": [-381, -192, -54, null], "600 K": [-470, -274, -103, null], "900 K": [-521, -324, -140, null]}, "seebeck_coefficient_by_axis_microvolt_per_K": {"best conducting": {"300 K": [-428, -235, -82, null], "600 K": [-519, -323, -143, null], "900 K": [-573, -375, -188, null]}, "second": {"300 K": [-428, -235, -82, null], "600 K": [-519, -322, -143, null], "900 K": [-572, -375, -188, null]}, "third": {"300 K": [-427, -235, -82, null], "600 K": [-518, -322, -143, null], "900 K": [-572, -374, -187, null]}}, "conductivity_over_relaxation_time_1e18_per_ohm_m_s": {"300 K": [0.046, 0.46, 4.4, null], "600 K": [0.044, 0.44, 4.3, null], "900 K": [0.042, 0.42, 4.1, null]}, "conductivity_over_relaxation_time_by_axis_1e18_per_ohm_m_s": {"best conducting": {"300 K": [0.049, 0.49, 4.7, null], "600 K": [0.048, 0.47, 4.6, null], "900 K": [0.046, 0.46, 4.4, null]}, "second": {"300 K": [0.045, 0.45, 4.3, null], "600 K": [0.043, 0.43, 4.2, null], "900 K": [0.042, 0.42, 4.0, null]}, "third": {"300 K": [0.043, 0.43, 4.1, null], "600 K": [0.041, 0.41, 4.0, null], "900 K": [0.04, 0.4, 3.8, null]}}, "fermi_level_above_the_conduction_band_bottom_eV": {"300 K": [-0.06, 0.0, 0.12, null], "600 K": [-0.18, -0.06, 0.1, null], "900 K": [-0.32, -0.14, 0.07, null]}, "conductivity_mass_in_electron_masses": {"300 K": [0.61, 0.62, 0.64, null], "600 K": [0.64, 0.64, 0.66, null], "900 K": [0.67, 0.67, 0.69, null]}, "seebeck_mass_in_electron_masses": {"300 K": [0.6, 0.6, 0.61, null], "600 K": [0.61, 0.61, 0.62, null], "900 K": [0.61, 0.61, 0.62, null]}, "highest_power_factor_over_relaxation_time_1e10_W_per_m_K2_s": {"300 K": 3.2, "600 K": 8.7, "900 K": 15}, "doping_at_that_power_factor_per_cm3": {"300 K": 4e+19, "600 K": 1e+20, "900 K": 2e+20}, "seebeck_coefficient_at_that_power_factor_microvolt_per_K": {"300 K": -129, "600 K": -136, "900 K": -141}, "gap_of_these_bands_eV": 5.89}, "structure": {"cell": {"a": 5.839, "b": 7.257, "c": 8.929, "alpha": 105.02, "beta": 91.78, "gamma": 105.64}, "sites": [["Na", "1a", 0, 0, 0], ["Na", "2i", 0.1947, 0.3717, 0.4194], ["H", "1d", 0.5, 0, 0], ["H", "2i", 0.1469, 0.3878, 0.884], ["H", "2i", 0.4075, 0.1245, 0.6387], ["Se", "2i", 0.2073, 0.8581, 0.3418], ["Se", "2i", 0.3318, 0.6735, 0.8251], ["O", "2i", 0.0298, 0.8309, 0.188], ["O", "2i", 0.108, 0.7593, 0.8018], ["O", "2i", 0.1187, 0.6772, 0.4208], ["O", "2i", 0.2583, 0.0791, 0.4644], ["O", "2i", 0.2614, 0.5206, 0.9439], ["O", "2i", 0.4231, 0.5595, 0.6686], ["O", "2i", 0.4388, 0.1431, 0.0674], ["O", "2i", 0.4745, 0.8473, 0.2687]], "relaxed_in": "r²SCAN", "starting_structure": "a measured one from the Crystallography Open Database"}, "ground_state": {"method": "r²SCAN", "program": "dft", "energy_above_hull_meV_per_atom": 1, "magnetic_order": "none"}, "notes_on_the_results": {"notes": ["The bands are r²SCAN's, corrected by a fit to HSE06's own levels at 37 k-points. Near the edges the fit misses a point that is left out of it by about 4 meV, on average.", "The bands have a gap of 5.89 eV, against a gap of 4.55 eV in r²SCAN with spin–orbit coupling.", "Within 0.3 eV of their bottom, the conduction bands have minima at Γ (one valley).", "The sums count the calculated bands' states within 1.2 eV of the band edges, with BoltzTraP2's limit on the Fermi function's argument (fd._FD_XMAX) set to 60. For the second set, our script finds the mean squared velocity at each energy in bins of 0.005 meV, on up to eight randomly shifted k-meshes.", "BoltzTraP2 interpolated the bands from 946 k-points that symmetry leaves distinct, and misses further points near the edges by about 1 meV. The crystal's lattice planes lie up to 8.6 Å apart, so each k-point near a band edge was put on a line of 16 across the zone, at right angles to those planes. As a check, the sums were repeated with lines of half as many, and with a Fourier series that is smoother from one line to the next, each time with other random shifts. That changes the given tables of Seebeck coefficients and conductivities by 1% or less, with a coefficient's size taken as at least 86 μV/K and at most 500.", "A null Seebeck coefficient at one doping is where the Fermi level would lie over 0.5 eV beyond the gap, which wasn't calculated."]}, "run_times": {"this_property": ["r²SCAN+SOC single point with band energies, 6 runs (28 atoms, 36 k-points): from 20 s (bands at 7 k-points) to 47 s (bands at 62 k-points) on 16 vCPUs (AMD EPYC), summing to 3.0 min.", "Gaussian-process model of a hybrid's correction to the bands, 3 runs: 2 s each on 4 vCPUs (AMD EPYC), summing to 6 s.", "HSE06+SOC single point with band energies, 3 runs (28 atoms, 12 k-points, light settings): from 64 s (bands at 9 k-points) to 2.3 min (bands at 12 k-points) on 32 vCPUs, summing to 5.5 min.", "r²SCAN+SOC single point with band energies, 10 runs (28 atoms, 36 k-points): from 55 s (bands at 83 k-points) to 4.8 min (bands at 82 k-points) on 16 vCPUs (Intel Xeon), summing to 25 min.", "BoltzTraP2, band interpolation and Boltzmann transport, 3 runs (28 atoms, 20 bands): from 34 s (946 irreducible k-points) to 49 s (474 irreducible k-points) on 4 vCPUs (AMD EPYC), summing to 2.1 min.", "BoltzTraP2, band interpolation and search for valleys (28 atoms, 20 bands, 131 irreducible k-points): 4 s on 4 vCPUs (AMD EPYC).", "Together these used 11 vCPU-hours."]}}